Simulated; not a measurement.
{"formula": "Sc2V4Si3C3", "space_group": "C2/c", "property": "plasma frequency and Fermi velocity", "method": {"name": "r²SCAN", "program": "The DFT code and BoltzTraP2 26.3.1", "known_error": "In our tests on 28 metals, its plasma frequencies missed the measured ones by 13% in the median and were mostly too high, most of all in the magnets Fe and FeSn, at 1.7 and 2.6 times the measured."}, "notes": ["BoltzTraP2 interpolated the bands from 1469 irreducible k-points. The sums over the Fermi surface are at 300 K, without spin–orbit coupling. The plasma frequency is Drude's, unscreened. All electrons are taken to have one mean free path λ, which isn't calculated. Correlations that make electrons heavier are left out."], "values": {"plasma_frequency_eV": 2.38, "rms_fermi_velocity_1e5_m_per_s": 2.01, "resistivity_times_mean_free_path_1e-16_ohm_m2": 19.1, "lowest_plasma_frequency_eV": 1.86, "highest_plasma_frequency_eV": 2.63, "resistivity_times_mean_free_path_along_best_axis_1e-16_ohm_m2": 16.1, "resistivity_times_mean_free_path_along_worst_axis_1e-16_ohm_m2": 28.7}, "structure": {"cell": {"a": 8.998, "b": 5.182, "c": 13.071, "beta": 104.02}, "sites": [["Sc", "8f", 0.0395, 0.0802, 0.8856], ["V", "8f", 0.112, 0.4061, 0.0813], ["V", "8f", 0.2263, 0.422, 0.4186], ["Si", "4e", 0, 0.4303, 0.25], ["Si", "8f", 0.2418, 0.1544, 0.2516], ["C", "4c", 0.25, 0.25, 0], ["C", "8f", 0.0864, 0.2592, 0.4999]], "relaxed_in": "r²SCAN", "starting_structure": "a calculated one from the Open Quantum Materials Database"}, "ground_state": {"method": "r²SCAN", "program": "dft", "energy_above_hull_meV_per_atom": 30, "magnetic_order": "none"}, "notes_on_the_results": {"notes": ["The plasma frequency is 2.63 eV at 4° from a, 2.58 along b and 1.86 at 4° from the normal to the ab plane, with a root mean square of 2.38. On their own k-mesh, these sums have 0.66 states per eV and atom at the Fermi level.", "The resistivity times λ is 16.1 × 10⁻¹⁶ Ω m² at 5° from a, 16.5 along b and 28.7 at 5° from the normal to the ab plane, with a harmonic mean of 19.1."]}, "run_times": {"this_property": ["r²SCAN single point with band energies, 8 runs (24 atoms, 192 k-points): from 20 s (bands at 82 k-points) to 1.9 min (bands at 320 k-points) on 16 vCPUs, summing to 6.8 min.", "BoltzTraP2, band interpolation and Boltzmann transport, 4 runs (24 atoms): from 4 s (12 bands, 82 irreducible k-points) to 17 s (13 bands, 1,469 irreducible k-points) on 4 vCPUs (AMD EPYC), summing to 33 s.", "Together these used 1.8 vCPU-hours."]}}